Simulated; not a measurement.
{"formula": "BeGeSb2", "space_group": "I-42d", "property": "spin–orbit splittings at the band edges", "method": {"name": "r²SCAN with spin–orbit coupling", "program": "dft", "known_error": "In our tests on 11 semiconductors with no atom heavier than tellurium, r²SCAN's split-off energies were typically 5% under the measured ones (in Carrier and Wei, arXiv:cond-mat/0403409), while its gaps are usually too narrow, and its spin splittings have had only one test against measurement (Sakano et al., arXiv:1205.3005)."}, "notes": ["The bands, and so the gap, were made self-consistent with spin–orbit coupling, with no atom moved.", "The remaining notes are on the crystal's structure and ground state.", "With spin–orbit coupling a gap in r²SCAN+rVV10 is usually too narrow, so it needn't be nearer the real one than the gap without."], "caution": "The crystal's structure or ground state is in some doubt; see the notes after the results.", "values": {"r²SCAN_gap_without_the_coupling_eV": 0.2, "r²SCAN_gap_with_the_coupling_eV": 0.0}, "structure": {"cell": {"a": 5.845, "c": 11.744}, "sites": [["Be", "4a", 0, 0, 0], ["Ge", "4b", 0, 0, 0.5], ["Sb", "8d", 0.22, 0.25, 0.125]], "relaxed_in": "r²SCAN+rVV10", "starting_structure": "a calculated one from the Alexandria database"}, "ground_state": {"method": "r²SCAN+rVV10", "program": "dft", "energy_above_hull_meV_per_atom": 15, "magnetic_order": "none"}, "notes_on_the_results": {"notes": ["With the coupling any gap is under 0.05 eV in this functional, so there are no band edges to tell of.", "HSE06 with the coupling keeps a gap, of 0.31 eV.", "The remaining notes are on the crystal's structure and ground state.", "In r²SCAN+rVV10, a gap as narrow as this crystal's is often half the real one, or less."]}, "run_times": {"this_property": ["r²SCAN single point, 2 runs (8 atoms): 8 s (75 k-points) and 10 s (200 k-points) on 4 vCPUs (AMD EPYC).", "r²SCAN single point with band energies, 3 runs (8 atoms, 147 k-points): from 7 s (bands at 6 k-points) to 15 s (bands at 70 k-points) on 4 vCPUs (AMD EPYC), summing to 34 s.", "r²SCAN+SOC single point with band energies (8 atoms, 75 k-points, with a search for the band edges over many further k-points): 23 s on 16 vCPUs (AMD EPYC).", "Together these used 9.6 vCPU-minutes."]}}